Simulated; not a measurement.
{"formula": "Sc2Mg3Zn2", "space_group": "Cmmm", "property": "relaxed structure and formation energy", "method": {"name": "r²SCAN", "program": "dft", "known_error": "On alloys and other crystals with few anions or none in our tests, it missed measured formation enthalpies by 0.05 eV per atom and volumes by 1.5% on average. Its competing phases and elements may have used any of our builds. Put on one zero, their energies agreed within 0.13 meV per atom in nine of ten, but about one magnetic run in fifty ended in another state."}, "notes": ["A learned potential took the relaxation's first steps, and DFT finished it. No distortion of lower symmetry was looked for, except any that an order of spins or orbitals brings, so the crystal may be unstable against one.", "The hull is built from a list of measured and predicted phases of these elements, in the same method. Most of those were relaxed by a learned potential and then loosely by DFT, which in a few left the potential's cell as it was.", "In our tests the cohesive energies of 22 transition metals missed by 0.4 eV per atom on average, and a compound carries its elements' errors in proportion.", "The states at the Fermi level are averaged over about 0.1 eV.", "A label such as Mg1 counts that element's sites, in the structure's order.", "The formation energy is relative to hcp Sc (ferromagnetic in r²SCAN, unlike the real metal; the moments lower that metal by about 40 meV per Sc atom), hcp Mg and hcp Zn.", "Our list of phases has no other structure of this formula, so none was compared."], "caution": "Some of these results are doubtful; see the notes after them.", "values": {"formation_energy_eV_per_atom": -0.194, "energy_above_hull_meV_per_atom": 39, "cohesive_energy_eV_per_atom": 2.5, "band_gap_eV": 0.0, "states_at_fermi_level_per_eV_per_atom": 0.61, "unenhanced_sommerfeld_coefficient_mJ_per_K2_per_mol_of_atoms": 1.43, "density_g_per_cm3": 3.38, "volume_Å3_per_atom": 20.59, "magnetic_order": "antiferromagnetic", "kind_of_order_is_decided_in_this_method": false, "net_moment_μB_per_formula_unit": 0.0, "dimensions_of_bonding": 3, "is_polar": false, "nearest_neighbours_Å": {"Zn–Zn": 2.56, "Mg–Zn": 2.77, "Sc–Zn": 2.86, "Mg–Mg": 3.16}, "neighbours": {"Sc": "6 Zn (4 at 2.86 and 2 at 2.87 Å), 5 Mg (4 at 3.25 and 1 at 3.45 Å) and 2 Sc at 3.30 Å", "Mg1": "10 Mg (8 at 3.16 and 2 at 3.30 Å) and 2 Sc at 3.45 Å [cuboctahedron]", "Mg2": "1 Zn at 2.77 Å, 7 Mg (4 at 3.16, 1 at 3.28 and 2 at 3.30 Å) and 4 Sc at 3.25 Å [cuboctahedron]", "Zn": "4 Zn (2 at 2.56 and 2 at 3.30 Å), 1 Mg at 2.77 Å and 6 Sc (4 at 2.86 and 2 at 2.87 Å)"}, "lowest_mixture_of_other_formulas": [{"formula": "ScZn", "space_group": "Pm-3m", "share_of_atoms": 0.571, "formation_energy_eV_per_atom": -0.407, "structure_is_from": "the Materials Project"}, {"formula": "Mg", "share_of_atoms": 0.429}], "energy_above_that_mixture_meV_per_atom": 39}, "structure": {"cell": {"a": 4.279, "b": 20.43, "c": 3.298}, "sites": [["Sc", "4i", 0, 0.1691, 0], ["Mg", "2a", 0, 0, 0], ["Mg", "4j", 0, 0.4197, 0.5], ["Zn", "4j", 0, 0.2842, 0.5]], "relaxed_in": "r²SCAN", "before_relaxation": {"source": "a calculated one from the Alexandria database", "space_group": "Cmmm", "cell": {"a": 4.366, "b": 20.383, "c": 3.265}, "sites": [["Sc", "4i", 0, 0.1671, 0], ["Mg", "2a", 0, 0, 0], ["Mg", "4j", 0, 0.4206, 0.5], ["Zn", "4j", 0, 0.2847, 0.5]]}}, "notes_on_the_results": {"notes": ["The magnetic order is undecided, since the lowest states are too close to rank with confidence. DFT often gives a metal weak moments that the real one lacks, so this one's may not be real."]}, "run_times": {"relaxation_and_ground_state": ["The learned potential PET-MAD, first guess at the structure, which DFT may not use (7 atoms): 14 s on 4 vCPUs (AMD EPYC).", "r²SCAN single point, 8 runs (7 atoms): from 9 s (324 k-points, light settings) to 26 s (400 k-points, spin-polarised, light settings) on 4 vCPUs (AMD EPYC), summing to 2.4 min.", "r²SCAN single point, 13 runs (spin-polarised): from 8 s (14 atoms, 162 k-points, light settings) to 30 s (28 atoms, 100 k-points, light settings) on 16 vCPUs, summing to 2.9 min.", "r²SCAN relaxation (7 atoms, 252 k-points, spin-polarised, 5 steps): 13 s on 16 vCPUs (AMD EPYC).", "r²SCAN single point with band energies (14 atoms, 312 k-points, bands at 184 k-points, spin-polarised): 28 s on 16 vCPUs (AMD EPYC).", "Together these used 68 vCPU-minutes."]}}